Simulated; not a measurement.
{"formula": "CoPt9Sn2", "space_group": "P4/mmm", "property": "orbital make-up of the electronic states", "method": {"name": "r²SCAN, with Löwdin's projections of the states", "program": "our DFT code", "known_error": "In our tests on 61 crystals, our DFT code and VASP agreed within 0.05 eV on a centre and 1 point on a share nine times in ten, but another choice of orbitals often changes a share by 10 to 60% of itself, and typically moves a centre by 0.1 eV, or by 0.3 for an early metal's d and 0.7 for a metal's p."}, "notes": ["Our DFT code projects the states on free atoms' orbitals, made orthogonal by Löwdin's method, and our own script averages over energy, so counts and shares are approximate.", "A shell's centre is the mean energy of the middle 80% of its filled states, over all its element's atoms, and its marks are the means around their 10% and 90% points. Its count includes its share of the bonds, so a formally empty shell has one too.", "Energies are from the Fermi level, and states are counted down to −12 eV, or −17 for Sn 5s and Sn 5p. A shell may have gaps between its marks, so its centre is a mean and needn't be a level. Weight in a distant band can pull a mark far out, and the centre too.", "Densities of states are of both spins, and are converged to about 5%, except beside narrow peaks and in dips. Those at the Fermi level are averaged over about 0.1 eV, so beside a steep edge they take in its tail.", "The rest of the states lies in shells that aren't named, such as most elements' outer s, or in no orbital, as between the atoms. Most metals' empty p shells aren't projected on, so their neighbours' counts and shares take in part of that weight.", "These states are calculated without spin–orbit coupling, which would split Pt 5d and Sn 5p.", "The remaining notes are on the crystal's structure and ground state.", "r²SCAN puts the magnetic metals Cr, Fe and Co too low in energy beside many of their compounds, so one that has been made can seem unstable, most of all where that element is among its competing phases.", "r²SCAN can give a metal moments that are too large, or that the real one lacks, and can choose the wrong order."], "structure": {"cell": {"a": 3.975, "c": 11.946}, "sites": [["Co", "1a", 0, 0, 0], ["Pt", "1c", 0.5, 0.5, 0], ["Pt", "2e", 0, 0.5, 0.5], ["Pt", "2h", 0.5, 0.5, 0.33], ["Pt", "4i", 0, 0.5, 0.1568], ["Sn", "2g", 0, 0, 0.3268]], "relaxed_in": "r²SCAN", "starting_structure": "a calculated one from the Alexandria database"}, "values": {"filled_shells": {"Co 3d": {"electrons_per_atom": 7.5, "centre_eV": -3.1, "lower_mark_eV": -5.3, "upper_mark_eV": -0.8}, "Pt 5d": {"electrons_per_atom": 9.0, "centre_eV": -3.44, "lower_mark_eV": -5.9, "upper_mark_eV": -1.1}, "Sn 5s": {"electrons_per_atom": 1.4, "centre_eV": -8.14, "lower_mark_eV": -10.8, "upper_mark_eV": -1.1}, "Sn 5p": {"electrons_per_atom": 2.5, "centre_eV": -5.33, "lower_mark_eV": -7.8, "upper_mark_eV": -2.0}}, "states_at_the_fermi_level_per_eV_per_atom": 0.59, "mean_states_per_eV_per_atom_in_ranges_from_the_fermi_level": {"−1.5 to 0 eV": 0.89, "−0.3 to 0 eV": 0.67, "0 to 0.3 eV": 0.44, "0 to 1.5 eV": 0.47}, "shares_at_the_fermi_level_percent": {"Pt 5d": 83, "Co 3d": 7, "Sn 5p": 3, "Sn 5s": 1, "the rest": 7}, "states_at_the_fermi_level_per_eV_per_atom_of_its_element": {"Co 3d": 0.48, "Pt 5d": 0.66, "Sn 5s": 0.036, "Sn 5p": 0.095}}, "ground_state": {"method": "r²SCAN", "program": "our DFT code", "energy_above_hull_meV_per_atom": 15, "magnetic_order": "antiferromagnetic"}, "notes_on_the_results": {"notes": ["Within 1.5 eV of the Fermi level the density of states, per eV and atom and averaged over about 0.1 eV, is highest (1.36) at −1.35 eV. Within 1.5 eV of the Fermi level it is lowest (0.30) at +0.50 eV."]}, "run_times": {"this_property": ["Our DFT code, r²SCAN single point with density of states (24 atoms, 243 k-points, 867-point k-mesh for the density of states, spin-polarised): 99 s on 16 vCPUs (Intel Xeon)."]}}